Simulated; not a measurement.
{"formula": "Cs2Zn2O3", "space_group": "C2/m", "property": "effective masses", "method": {"name": "r²SCAN without spin–orbit coupling or phonons, as the bare bands' conductivity masses, averaged over each edge's carriers at 300 K", "program": "The DFT code and BoltzTraP2 26.3.1", "known_error": "In our tests against HSE06 with spin–orbit coupling, r²SCAN's mean masses were 8% off for the electrons of 12 semiconductors and 13% off for the holes of nine, which were mostly too light."}, "notes": ["A carrier's mass is the harmonic mean over directions.", "The distance to the next band is the least at one k-point, among the states within 0.1 eV of the edge.", "Coordinates of k are in the reciprocal axes of the conventional cell.", "The remaining notes are on the crystal's structure and ground state.", "The gap of an oxide of Zn, Cd, In or tetravalent Sn in r²SCAN is often half the real one."], "caution": "The crystal's structure or ground state is in some doubt; see the notes after the results.", "values": {"electron_mass_mₑ": 0.34, "electron_masses_by_direction_mₑ": {"at 16° from the normal to the bc plane": 0.29, "along b": 0.3, "at 16° from c": 0.52}, "electron_density_of_states_mass_mₑ": 0.35, "effective_density_of_conduction_states_at_300_K_per_cm3": 5.1e+18, "conduction_bottom_at": "Γ", "distance_to_the_next_conduction_band_eV": 1.95, "hole_mass_mₑ": 2.3, "hole_masses_by_direction_mₑ": {"along a": 1.4, "along b": 1.9, "normal to the ab plane": 32}, "hole_density_of_states_mass_mₑ": 4.9, "effective_density_of_valence_states_at_300_K_per_cm3": 2.7e+20, "valence_top_at": "zone-boundary point k = (0, 0, 0.5)", "distance_to_the_next_valence_band_eV": 0.0}, "structure": {"cell": {"a": 11.292, "b": 3.566, "c": 7.732, "beta": 123.09}, "sites": [["Cs", "4i", 0.4342, 0, 0.6681], ["Zn", "4i", 0.1915, 0, 0.0712], ["O", "2a", 0, 0, 0], ["O", "4i", 0.2099, 0, 0.8183]], "relaxed_in": "r²SCAN", "starting_structure": "a calculated one from the Alexandria database"}, "ground_state": {"method": "r²SCAN", "program": "dft", "energy_above_hull_meV_per_atom": 21, "magnetic_order": "none"}, "notes_on_the_results": {"notes": ["The remaining notes are on the crystal's structure and ground state.", "Learned potentials relaxed some other structures of this formula and put them higher, and DFT didn't calculate them, so one may still be lower."]}, "run_times": {"this_property": ["r²SCAN single point with band energies (7 atoms, 81 k-points, bands at 128 k-points): 17 s on 4 vCPUs (AMD EPYC).", "r²SCAN single point with band energies, 4 runs (7 atoms, 81 k-points): from 6 s (bands at 269 k-points) to 7 s (bands at 320 k-points) on 16 vCPUs (AMD EPYC), summing to 26 s.", "BoltzTraP2, band interpolation and Boltzmann transport (7 atoms, 4 bands, 651 irreducible k-points): 9 s on 4 vCPUs (Intel Xeon).", "Together these used 8.7 vCPU-minutes."]}}